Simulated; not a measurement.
{"formula": "YbIn2Se4", "space_group": "Cccm", "property": "Seebeck coefficient against doping and temperature", "of": {"carriers": "electrons"}, "method": {"name": "Boltzmann equation at a constant relaxation time, on r²SCAN's bands with spin–orbit coupling and without rVV10", "program": "The DFT code and BoltzTraP2 26.3.1", "known_error": "In our tests on six undoped semimetals at 300 K, it had the wrong sign in four, and missed the measured coefficients by 9 to 177 μV/K. In later tests with the DFT code on ScAs and WSi₂, whose bands overlap by over 1 eV, it had the right signs, and missed their small coefficients by up to 7 μV/K. In our tests on 18 doped crystals with gaps under 1 eV in r²SCAN, it missed 76 measured coefficients by 24 μV/K in the median, and nine in ten by under 100. Our checks add no k-points between the lines that a note describes, so a value can occasionally be off by several times what they show, above all where many bands cross near an edge, as in a supercell."}, "notes": ["Each mass is that of one parabolic band with as many electrons and the same conductivity or Seebeck coefficient. Those are of the electrons alone, and count the undoped crystal's own among them.", "The values without an axis are for grains of all orientations side by side.", "While one sign of carrier conducts, the coefficient depends on how the relaxation time changes with energy, and not on its length. The second set of values has scattering in proportion to the density of states, which in doped crystals missed measurements by more, nearly always falling short, and sometimes had the wrong sign. Among undoped semimetals it had the measured sign in CoSi, NbP, NbAs, TaAs and ScAs, but on r²SCAN's bands not in Fe₂VAl.", "Doping only moves the Fermi level in the static crystal's bands, which is crude at 10²¹ per cm³. Phonon drag and polarons are left out, and whether the crystal can be so doped or so heated isn't calculated.", "The remaining notes are on the crystal's structure and ground state.", "r²SCAN binds trivalent Yb too weakly, by about 0.6 eV for each Yb atom beyond its usual error, and divalent YbCl₂ by 0.4, in our tests against measurement.", "r²SCAN puts ytterbium's filled 4f states too high, so the real gap may be much wider than r²SCAN's."], "caution": "Some of these results are doubtful; see the notes after them.", "structure": {"cell": {"a": 6.792, "b": 10.431, "c": 10.553}, "sites": [["Yb", "4a", 0, 0, 0.25], ["In", "8l", 0.0049, 0.2808, 0], ["Se", "8k", 0.25, 0.25, 0.1889], ["Se", "8l", 0.2114, 0.936, 0]], "relaxed_in": "r²SCAN+rVV10", "starting_structure": "a calculated one from the Materials Project"}, "values": {"net_doping_per_cm3": [1e+18, 1e+19, 1e+20, 1e+21], "seebeck_coefficient_microvolt_per_K": {"300 K": [-99, -98, -95, -53], "600 K": [-76, -76, -74, -57], "900 K": [-77, -77, -76, -67]}, "seebeck_coefficient_with_scattering_by_density_of_states_microvolt_per_K": {"300 K": [-91, -91, -90, -66], "600 K": [-80, -80, -78, -57], "900 K": [-66, -66, -65, -53]}, "seebeck_coefficient_by_axis_microvolt_per_K": {"a": {"300 K": [-99, -99, -95, -52], "600 K": [-75, -75, -73, -56], "900 K": [-76, -76, -75, -67]}, "b": {"300 K": [-135, -135, -133, -87], "600 K": [-109, -109, -107, -85], "900 K": [-95, -95, -94, -80]}, "c": {"300 K": [-83, -82, -79, -35], "600 K": [-55, -55, -54, -38], "900 K": [-63, -62, -62, -57]}}, "conductivity_over_relaxation_time_1e18_per_ohm_m_s": {"300 K": [18, 18, 19, 33], "600 K": [34, 34, 35, 41], "900 K": [43, 43, 44, 49]}, "conductivity_over_relaxation_time_by_axis_1e18_per_ohm_m_s": {"a": {"300 K": [41, 42, 43, 75], "600 K": [76, 76, 78, 92], "900 K": [96, 96, 97, 110]}, "b": {"300 K": [3.8, 3.8, 4.0, 9.1], "600 K": [11, 11, 12, 15], "900 K": [17, 17, 17, 20]}, "c": {"300 K": [9.7, 9.8, 10, 15], "600 K": [14, 14, 15, 16], "900 K": [17, 17, 17, 18]}}, "undoped_seebeck_coefficient_microvolt_per_K": {"300 K": -99, "600 K": -76, "900 K": -77}, "undoped_seebeck_coefficient_with_scattering_by_density_of_states_microvolt_per_K": {"300 K": -91, "600 K": -80, "900 K": -66}, "undoped_seebeck_coefficient_by_axis_microvolt_per_K": {"a": {"300 K": -99, "600 K": -75, "900 K": -76}, "b": {"300 K": -135, "600 K": -109, "900 K": -95}, "c": {"300 K": -83, "600 K": -55, "900 K": -63}}, "undoped_conductivity_over_relaxation_time_1e18_per_ohm_m_s": {"300 K": 18, "600 K": 34, "900 K": 43}, "undoped_conductivity_over_relaxation_time_by_axis_1e18_per_ohm_m_s": {"a": {"300 K": 41, "600 K": 76, "900 K": 96}, "b": {"300 K": 3.8, "600 K": 11, "900 K": 17}, "c": {"300 K": 9.7, "600 K": 14, "900 K": 17}}, "undoped_carriers_of_each_sign_per_cm3": {"300 K": 5.5e+20, "600 K": 1.2e+21, "900 K": 1.8e+21}, "fermi_level_above_the_conduction_band_bottom_eV": {"300 K": [0.09, 0.09, 0.1, 0.15], "600 K": [0.16, 0.16, 0.17, 0.2], "900 K": [0.22, 0.22, 0.23, 0.26]}, "conductivity_mass_in_electron_masses": {"300 K": [0.85, 0.85, 0.85, 0.91], "600 K": [1.0, 1.0, 1.0, 1.1], "900 K": [1.2, 1.2, 1.2, 1.2]}, "seebeck_mass_in_electron_masses": {"300 K": [2.4, 2.4, 2.4, 1.9], "600 K": [1.5, 1.5, 1.5, 1.3], "900 K": [1.3, 1.3, 1.3, 1.3]}, "highest_power_factor_over_relaxation_time_1e10_W_per_m_K2_s": {"300 K": 18, "600 K": 20, "900 K": 26}, "doping_at_that_power_factor_per_cm3": {"300 K": 1e+17, "600 K": 1e+17, "900 K": 1e+17}, "seebeck_coefficient_at_that_power_factor_microvolt_per_K": {"300 K": -99, "600 K": -76, "900 K": -77}, "overlap_of_these_bands_eV": 0.01}, "ground_state": {"method": "r²SCAN+rVV10", "program": "dft", "energy_above_hull_meV_per_atom": 40, "magnetic_order": "none"}, "notes_on_the_results": {"notes": ["Those differ slightly, which adds to the error of any difference between the runs, and can by itself fail a check.", "The undoped crystal's own electrons and holes change the coefficient by 10 μV/K or more up to 10²⁰ per cm³ at 300 K, up to 10²¹ at 600 K and up to 10²¹ at 900 K, and the second set's often at heavier doping and lower temperature too. Those values hang on the overlap, and on giving electrons and holes the same relaxation time. r²SCAN can close a real gap.", "The bands have an overlap of 0.01 eV, against a gap of 0.06 eV without spin–orbit coupling. A narrow gap or an overlap can change much with the method, and these results with it. r²SCAN puts empty f bands too low and filled ones too high, so these results would be unreliable if the narrow f bands of Yb lay near a band edge, which this calculation doesn't tell.", "Within 0.3 eV of their bottom, the conduction bands have minima at Γ (one valley) and at a point near k = (0.5, 0.03, 0.03) (2 valleys, 0.01 eV higher). Here k is in the reciprocal axes of the conventional cell. Valleys with a barrier of under 15 meV between them count as one. Where two bands cross, the interpolation can make the crossing look like a valley.", "The sums count the calculated bands' states within 1.2 eV of the band edges, with BoltzTraP2's limit on the Fermi function's argument (fd._FD_XMAX) set to 60. For the second set, our script finds the mean squared velocity at each energy in bins of 0.005 meV, on up to eight randomly shifted k-meshes.", "BoltzTraP2 interpolated the bands from 663 k-points that symmetry leaves distinct, and misses further points near the edges by about 1 meV. The crystal's lattice planes lie up to 10.6 Å apart, so each k-point near a band edge was put on a line of 12 across the zone, at right angles to those planes. As a check, the sums were repeated with lines of half as many, and with a Fourier series that is smoother from one line to the next, and on a coarser mesh of the interpolated bands, each time with other random shifts. That changes the given tables of Seebeck coefficients and conductivities by 1% or less, with a coefficient's size taken as at least 86 μV/K and at most 500.", "The undoped values hang on the overlap, and the coefficient above all on the assumption that electrons and holes have the same relaxation time.", "The highest power factor is sought among the dopings of 10¹⁷ to 10²¹ per cm³ that give the coefficient the carriers' own sign, and leave the Fermi level within 0.5 eV of the overlap. At 300, 600 and 900 K it is still rising at one of those limits. At 300, 600 and 900 K its coefficient is under 100 μV/K in size, so the carriers' own conduction of heat would leave a poor thermoelectric."]}, "run_times": {"this_property": ["r²SCAN single point (14 atoms, 32 k-points): 23 s on 4 vCPUs (AMD EPYC).", "r²SCAN single point (14 atoms, 256 k-points): 26 s on 16 vCPUs (AMD EPYC).", "r²SCAN single point with band energies, 2 runs (14 atoms, 144 k-points): 25 s (bands at 33 k-points) and 38 s (bands at 133 k-points) on 16 vCPUs (AMD EPYC).", "r²SCAN+SOC single point with band energies, 5 runs (14 atoms, 144 k-points): from 27 s (bands at 26 k-points) to 2.4 min (bands at 129 k-points) on 16 vCPUs, summing to 6.1 min.", "r²SCAN+SOC single point with band energies, 2 runs (14 atoms, 144 k-points): 11 min (bands at 152 k-points) and 14 min (bands at 151 k-points) on 16 vCPUs (Intel Xeon).", "BoltzTraP2, band interpolation and Boltzmann transport, 4 runs (14 atoms, 12 bands): from 17 s to 34 s (both of those: 663 irreducible k-points) on 4 vCPUs, summing to 93 s.", "BoltzTraP2, band interpolation and search for valleys (14 atoms, 12 bands, 366 irreducible k-points): 9 s on 4 vCPUs (AMD EPYC).", "Together these used 8.9 vCPU-hours."]}}